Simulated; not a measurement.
{"formula": "Y2MnCu3Ga4", "space_group": "P-4m2", "property": "Bader charges", "method": {"name": "r²SCAN, with Bader's analysis of the density", "program": "our DFT code", "known_error": "In our tests on over 100 crystals, our DFT code's and VASP's mean charges of an element differed by 0.01 e in the median, and by about 0.3 e at most, in perchlorates, where our DFT code's match a calculation with all the electrons."}, "notes": ["Sites are numbered by element in the order of the structure's list, and are given only where an element's atoms differ by 0.05 e or more.", "A Bader charge is not an oxidation state: in a salt it's usually smaller, and in an alloy it also counts how the atoms share the space.", "Our own script averages the atoms' charges, and gives any maximum of the density on a bond between two like atoms of a non-metal or metalloid to those atoms.", "Electrons between the atoms, as in an electride, count as an atom's unless the density has a maximum there.", "The remaining notes are on the crystal's structure and ground state.", "r²SCAN can give a metal moments that are too large, or that the real one lacks, and can choose the wrong order."], "structure": {"cell": {"a": 4.048, "c": 10.489}, "sites": [["Y", "2g", 0, 0.5, 0.2551], ["Mn", "1a", 0, 0, 0], ["Cu", "1b", 0.5, 0.5, 0], ["Cu", "2g", 0, 0.5, 0.632], ["Ga", "1c", 0.5, 0.5, 0.5], ["Ga", "1d", 0, 0, 0.5], ["Ga", "2g", 0, 0.5, 0.8585]], "relaxed_in": "r²SCAN", "starting_structure": "a calculated one from the Alexandria database"}, "values": {"mean_charges_e": {"Y": 1.72, "Mn": 0.31, "Cu": -0.67, "Ga": -0.44}, "charges_of_unlike_sites_e": {"Cu1": -0.5, "Cu2": -0.75, "Ga1": -0.14, "Ga2": -0.15, "Ga3": -0.73}, "mean_basin_volumes_Å3": {"Y": 16.0, "Mn": 15.1, "Cu": 16.9, "Ga": 18.5}}, "ground_state": {"method": "r²SCAN", "program": "our DFT code", "energy_above_hull_meV_per_atom": 25, "magnetic_order": "antiferromagnetic"}, "run_times": {"this_property": ["Our DFT code, r²SCAN single point with Bader charges (20 atoms, 288 k-points, spin-polarised): 2.0 min on 16 vCPUs (AMD EPYC)."]}}